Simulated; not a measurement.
{"step": "RhCl(CO)2* → RhCl(CO)* + CO*", "covered_by": "Cl*, 3 in the cell, or 3.0 a nm²", "face": "Rh(111)", "about": "Part of a network of reactions for the thermal atomic layer deposition of Rh on itself. The slab was cut from the crystal at rev-vdW-DF2's lattice (a = 3.811 Å), and is 6.6 Å thick, with its lowest 50% of atoms held. In rev-vdW-DF2's tests of this slab with Cl, CO and an adatom, a finer k-mesh than the energies' moved an energy of adsorption by up to 0.01 eV (0.6%), a wider cell (where the site was the same) by 0.04 eV (2.1%), and more held layers by 0.06 eV (3.0%), where the percentages are of those energies' mean size. The clean slab has no moment in rev-vdW-DF2, but r²SCAN+rVV10 has a magnetic state that is 3 meV an atom lower, which isn't used.", "method": "Plane-wave PAW DFT in our DFT code. rev-vdW-DF2 made the structures and vibrations, from starts that learned potentials proposed, and r²SCAN+rVV10, optB88-vdW and RPBE are single points on those structures. optB88-vdW is close kin to rev-vdW-DF2, so their agreement shows little. RPBE has no dispersion, so it binds large fragments too weakly, to the slab and to each other. A star marks what is adsorbed. Energies are electronic, with no zero-point energy unless they say so. PET-MAD ran with D3 dispersion. The slab is Rh64, with its lowest 32 atoms held, in a cell of 1.01 nm² by 22.5 Å, with a dipole correction. Its k-mesh is 2×2 shifted for structures and 3×3 shifted for energies, which are extrapolated from a Gaussian smearing of 0.2 eV. Each energy had a search for lower electronic states. rev-vdW-DF2's also tested for a magnet, and the other methods have spin only where it found one. In a bond or a structure the slab's atoms are marked (s) and the layer's (l), and z is from the slab's highest atom under the layer alone. Atoms count as bonded within 1.22 times the sum of their covalent radii plus 0.1 Å, and hollows of different stacking aren't told apart. Wavenumbers are with the slab held still, so by the reduced mass the stretch of a bond to one of its atoms is too low, by up to about half where that atom is much the lighter. The layer is held still too, so the stretch of a heavy atom's bond to one of its light atoms can be several times too low. The layer's copies are spectators, and whatever the equation names is added to them. Every structure has that same count, which stay whole on the slab but are arranged anew, and its energy is taken against the layer alone, as its own search arranged it, which needn't be the lowest way. What is added can squeeze the spectators into the rest of a small cell, which can cost more than on a wide face at this coverage. Only a metal atom that is added, bare or in a complex, may bond to spectators, and not if one of its ligands is their like. Any other bond to one counts as another species, and so as another step. Whether such a layer would form, or last at a process's temperature, isn't tested here. Each reactant and product is at its lowest found, in a cell of its own with the whole layer. But RhCl(CO)2* was sought by landing the free molecule, so a lower form may lie behind a barrier. A path may pass through such a form, and the values still count from the given one.", "the_layer_alone_in_rev-vdW-DF2": {"copies_by_their_bonds": {"Cl to 3 Rh": 3}}, "search": "The learned potential PET-MAD began 18 scans and 40 guesses with the bonds half made, tried tops in 64 further arrangements of the spectators, and refined the lowest. DFT tried 4 of its lowest paths, and a lower one may exist. Moves between sites, of the spectators too, are taken to be faster than the step.", "known_errors": ["Against 15 barriers of small molecules on Ru, Rh, Ir and NiAl, derived from measurements (three are those of functionals that match molecular beams, one of them RPBE), the mean absolute error was 0.41 eV (46% of the mean size) in rev-vdW-DF2, 0.50 (55%) in r²SCAN+rVV10, 0.35 (39%) in optB88-vdW and 0.16 (18%) in RPBE. On average rev-vdW-DF2 put the 7 from the gas 0.56 eV (77%) too low, the 5 splittings on the surface 0.29 eV (31%) too low and the 3 recombinations 0.28 eV (22%) too high. In rev-vdW-DF2, 29 differences between them of over 0.2 eV (0.87 on average) were 58% off, and 86% had the right sign. So rev-vdW-DF2 missed our pass mark (0.2 eV and 25%, with differences under 50% off and 85% right in sign). RPBE met it. Trends between faces are barely tested. No measured case had a halogen, a precursor or a large ligand, or was on Mo or a silicide.", "In all 26 whole reactions that were checked against tabulated enthalpies (of metal halides, carbonyls and RuO₄), all four methods put the way from the gaseous precursor to the film too far uphill, by a mean 1.6 to 1.9 eV a molecule (47% to 57% of the mean size). Their spread doesn't show this error, and how it's shared among the steps is unknown.", "That check is of clean faces. Among spectators only two values were checked, water's binding among O on Ru and CO's barrier to burning among O on Rh (with 0.44 of a layer, against the measured 0.5), and the mean absolute error was 0.18 eV (20% of the mean size) in rev-vdW-DF2, 0.33 (37%) in r²SCAN+rVV10, 0.18 (21%) in optB88-vdW and 0.27 (30%) in RPBE. These are too few for a pass.", "A lower arrangement may exist. A fragment that is no step's reactant has seldom had such a start.", "Of 161 random states and tops on covered faces, a search twice as long from another seed found one lower by over 0.1 eV for 29 (18%), by 1.12 eV at most, and only a higher one for 25. It found one for 1 of the 2 that had none.", "In 14 random cases with no spin in the narrower cells, VASP's r²SCAN+rVV10 gave the saddles' heights over their two ends within 0.008 eV of this program's on average (1.0% of their mean size), and 0.04 eV at worst."], "outcome": "The top is a saddle that was converged on DFT's forces, with a negative curvature along its mode. DFT relaxations from its two sides gave the structures before and after it. Those could stop at 0.05 eV/Å, so either may be a shelf and no true minimum.", "top_above_the_reactants_eV": {"covered": {"rev-vdW-DF2": 0.12, "r²SCAN+rVV10": 0.14, "optB88-vdW": 0.12, "RPBE": 0.17, "range": "0.05 eV, 36% of their mean size (0.02 eV without RPBE)"}, "clean": {"rev-vdW-DF2": 0.29, "r²SCAN+rVV10": 0.31, "optB88-vdW": 0.27, "RPBE": 0.26}}, "top_above_the_free_molecule_eV": {"covered": {"rev-vdW-DF2": -3.33, "r²SCAN+rVV10": -3.82, "optB88-vdW": -3.32, "RPBE": -1.48, "range": "2.34 eV, 78% of their mean size (0.50 eV without RPBE)", "signs": "agree"}, "clean": {"rev-vdW-DF2": -3.29, "r²SCAN+rVV10": -3.82, "optB88-vdW": -3.26, "RPBE": -1.66}}, "top_above_the_products_eV": {"covered": {"rev-vdW-DF2": 0.62, "r²SCAN+rVV10": 0.62, "optB88-vdW": 0.6, "RPBE": 0.72, "range": "0.12 eV, 19% of their mean size (0.02 eV without RPBE)"}, "clean": {"rev-vdW-DF2": 0.68, "r²SCAN+rVV10": 0.68, "optB88-vdW": 0.65, "RPBE": 0.72}}, "reaction_energy_eV": {"covered": {"rev-vdW-DF2": -0.49, "r²SCAN+rVV10": -0.49, "optB88-vdW": -0.47, "RPBE": -0.55, "range": "0.08 eV, 16% of their mean size (0.02 eV without RPBE)", "signs": "agree"}, "clean": {"rev-vdW-DF2": -0.39, "r²SCAN+rVV10": -0.37, "optB88-vdW": -0.37, "RPBE": -0.46}}, "rise_of_the_top_from_the_clean_face_eV": {"rev-vdW-DF2": -0.04, "r²SCAN+rVV10": 0.0, "optB88-vdW": -0.06, "RPBE": 0.19, "range": "0.25 eV, of values near zero (0.06 eV without RPBE)", "signs": "differ, but only by RPBE's"}, "entrance": "PET-MAD pressed the molecule through the layer onto the slab and lifted it off in several ways, and DFT relaxed only the highest point of the lowest one or two, with the height of its centre held and springs that keep its bonds from stretching far, which can raise it. A point whose layer then moved by over 0.8 Å is passed over, so the easiest way in may be lower. It lay 2.5 Å from the slab, and at -0.51 eV against the free molecule in rev-vdW-DF2. So no clear barrier over the gas was seen, but the potential may hide one further in.", "rates": {"about": "By transition-state theory, at kT/h over the highest in free energy of the top and the two sides, with no tunnelling, diffusion or count of equivalent paths. Where two fragments meet, a constant is per site, and is to be multiplied by both coverages. The adsorbate's atoms vibrate harmonically on a rigid slab, with imaginary modes and those under 50 cm⁻¹ raised to that, which understates the entropy of what is loosely bound. They leave out the layer's own vibrations and the entropy of its arrangements.", "°C": [200, 300, 400], "forward": {"rev-vdW-DF2_zero_point_change_to_the_top_eV": -0.03, "rev-vdW-DF2_prefactor_over_the_top_at_300_°C_per_s": "7.9e+12", "log10_rate_constant_per_s": {"rev-vdW-DF2": [11.9, 12.1, 12.2], "r²SCAN+rVV10": [11.7, 12.0, 12.1], "optB88-vdW": [11.9, 12.1, 12.2], "RPBE": [11.4, 11.7, 11.9], "range": [0.5, 0.4, 0.3], "range_without_RPBE": [0.2, 0.1, 0.1]}}, "backward": {"rev-vdW-DF2_zero_point_change_to_the_top_eV": -0.01, "rev-vdW-DF2_prefactor_over_the_top_at_300_°C_per_s": "7.8e+12", "log10_rate_constant_per_s": {"rev-vdW-DF2": [6.4, 7.6, 8.4], "r²SCAN+rVV10": [6.4, 7.5, 8.3], "optB88-vdW": [6.7, 7.8, 8.6], "RPBE": [5.4, 6.7, 7.6], "range": [1.3, 1.1, 1.0], "range_without_RPBE": [0.3, 0.3, 0.3]}}, "from_the_gas": {"about": "Of an ideal gas that is trapped at every collision, and then either leaves or takes this step, on 15 sites a nm². It assumes a free way to where the path begins, which may be a ready hole in the layer, so the real chance may be orders of magnitude lower.", "collisions_per_site_and_s_at_10_Pa": [5800.0, 5300.0, 4900.0], "log10_chance_per_collision_if_the_way_in_is_free": {"rev-vdW-DF2": [0.0, 0.0, 0.0], "r²SCAN+rVV10": [0.0, 0.0, 0.0], "optB88-vdW": [0.0, 0.0, 0.0], "RPBE": [0.0, 0.0, 0.0], "range": [0.0, 0.0, 0.0], "range_without_RPBE": [0.0, 0.0, 0.0]}}}, "in_rev-vdW-DF2": {"apart": {"RhCl(CO)2*": "Rh to 3 Rh; C to 1 Rh (×2); Cl to 1 Rh", "RhCl(CO)*": "Rh to 3 Rh; C to 1 Rh; Cl to 1 Rh", "CO*": "C to 3 Rh"}, "along_the_path": {"before": {"eV_against_the_top_on_the_structures_mesh": 0.0, "parting_Rh1–C2_Å": 2.18, "bonded": "Rh to 3 Rh; C to 1 Rh (×2); Cl to 1 Rh"}, "top": {"eV_against_the_top_on_the_structures_mesh": 0.0, "parting_Rh1–C2_Å": 2.25, "bonded": "Rh to 3 Rh; C to 1 Rh (×2); Cl to 1 Rh"}, "after": {"eV_against_the_top_on_the_structures_mesh": -0.33, "parting_Rh1–C2_Å": 3.47, "bonded": "Rh to 3 Rh; C to 1 Rh (×2); Cl to 1 Rh"}}, "at_the_top": {"bonds_to_the_slab_Å": {"Rh1–Rh(s)": [2.53, 2.63, 2.69], "C2–Rh(s)": [1.93], "C4–Rh(s)": [2.0], "Cl6–Rh(s)": [2.43]}, "own_bonds_Å": {"Rh1–C2": 2.25, "C2–O3": 1.18, "Rh1–C4": 1.97, "C4–O5": 1.18, "Rh1–Cl6": 2.39}, "bader_charge_e": -0.56, "bader_charges_e": {"Rh1": 0.35, "C2": 0.84, "O3": -1.07, "C4": 0.82, "O5": -1.08, "Cl6": -0.42}, "work_function_eV": {"the_layer_alone": 5.26, "with_it": 5.59}, "wavenumbers_cm-1": "68i 61 70 80 92 112 171 179 197 207 255 354 369 390 424 459 1777 1806", "to_the_nearest_spectators_Å": ["O5–Cl(l) 3.44", "Cl6–Cl(l) 3.70", "Cl6–Cl(l) 3.89"], "structure_Å": "Rh1 0.00 0.00 2.06; C2 2.04 -0.95 1.91; O3 2.37 -0.78 3.03; C4 -0.66 -1.86 2.06; O5 -1.05 -2.60 2.89; Cl6 -0.01 2.37 2.41; Rh(s) -0.29 -1.73 0.10; Rh(s) -1.59 0.64 -0.01; Rh(s) 1.11 0.66 -0.11; Rh(s) 2.42 -1.63 0.15; Rh(s) -0.22 2.95 0.06; Cl(l) -4.32 -2.47 1.85; Cl(l) -2.96 4.53 1.85; Cl(l) 3.83 2.25 1.84"}}, "run_times": ["a search for a fragment's layers with the learned potential PET-MAD (80 atoms): 1,320 s on 16 vCPUs (AMD EPYC).", "anneals by molecular dynamics, and relaxations with a learned potential, and not DFT (67 atoms): 103 s on one shared H100.", "relaxations with a learned potential, and not DFT (67 atoms): 1 s on one shared H100.", "rev-vdW-DF2 relaxation of a slab in our DFT code, 4 runs (67 atoms): 30 to 43 s each on 16 vCPUs (AMD EPYC).", "rev-vdW-DF2 single point on a slab in our DFT code, with a search for lower electronic states, 3 runs (67 to 73 atoms): 23 to 268 s each on 16 vCPUs (AMD EPYC).", "a search for a fragment's poses with the learned potential PET-MAD (70 atoms): 605 s on 16 vCPUs (AMD EPYC).", "a search for a step's saddles with the learned potential PET-MAD, 2 runs (70 to 73 atoms): 516 to 729 s each on 16 vCPUs (AMD EPYC).", "a search for a fragment's poses among spectators with the learned potential PET-MAD (73 atoms): 411 s on 16 vCPUs (AMD EPYC).", "rev-vdW-DF2 search for a saddle and its ends in our DFT code, with the learned potential PET-MAD choosing the steps (73 atoms): 655 s on 16 vCPUs (AMD EPYC).", "r²SCAN+rVV10 single point on a slab in our DFT code, with a search for lower electronic states, 2 runs (67 to 73 atoms): 122 to 126 s each on 16 vCPUs (AMD EPYC).", "optB88-vdW single point on a slab in our DFT code, with a search for lower electronic states, 2 runs (67 to 73 atoms): 47 to 56 s each on 16 vCPUs (AMD EPYC).", "RPBE single point on a slab in our DFT code, with a search for lower electronic states, 2 runs (67 to 73 atoms): 28 to 31 s each on 16 vCPUs (AMD EPYC).", "rev-vdW-DF2 force constants of an adsorbate by finite differences in our DFT code (73 atoms): 483 s on 16 vCPUs (AMD EPYC)."]}